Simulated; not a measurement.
{"formula": "MnTaO3F", "space_group": "P-1", "property": "altermagnetism and spin splitting", "method": {"name": "r²SCAN+U (U = 1.7 eV on Mn)", "program": "dft", "known_error": "Its classing of a given order agreed with a second analysis for all 137 antiferromagnets in our tests, so it is as sure as the calculated order and structure."}, "notes": ["In the calculated order, spins are opposed in all of the Mn–Mn pairs at 3.26 Å and in none at 3.28 Å. The real crystal's pattern can be another.", "The values leave out spin–orbit coupling.", "The remaining notes are on the crystal's structure and ground state.", "In our tests on oxides of divalent Mn or Ni, the gap in r²SCAN with a U was mostly too narrow, by up to 1.8 eV.", "r²SCAN+U can choose the wrong magnetic order, or give one to a crystal that really has none."], "structure": {"cell": {"a": 3.722, "b": 6.509, "c": 6.86, "alpha": 68.96, "beta": 89.99, "gamma": 90.02}, "sites": [["Mn", "2i", 0.2467, 0.3648, 0.2012], ["Ta", "2i", 0.2505, 0.1624, 0.7851], ["O", "2i", 0.2508, 0.4021, 0.8818], ["O", "2i", 0.2496, 0.9231, 0.1381], ["O", "2i", 0.2504, 0.2995, 0.509], ["F", "2i", 0.2506, 0.849, 0.7606]], "relaxed_in": "r²SCAN+U (U = 1.7 eV on Mn)", "starting_structure": "a calculated one from the Open Quantum Materials Database"}, "values": {"is_altermagnet": false, "largest_spin_moment_within_a_sphere_μB": 4.09}, "ground_state": {"method": "r²SCAN+U", "program": "dft", "energy_above_hull_meV_per_atom": 44, "magnetic_order": "antiferromagnetic"}, "notes_on_the_results": {"notes": ["It isn't an altermagnet, since a translation takes one spin's atoms to the other's, which makes the two spins' bands the same at every k-point. None of the orders that were searched is one.", "The remaining notes are on the crystal's structure and ground state.", "The crystal's structure is within 0.1 Å of space group P2_1/m."]}}